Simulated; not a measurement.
{"formula": "Mg5TeSe4", "space_group": "P3m1", "property": "lattice thermal conductivity", "of": {"temperature_K": 600}, "method": {"name": "the phonons' Boltzmann equation with three-phonon, four-phonon and isotope scattering, and wave-like tunnelling between branches, on forces from r²SCAN+rVV10", "program": "The DFT code, phono3py 4.13 and FourPhonon 1.3, with our own scripts for the force constants", "known_error": "In our tests near 300 K, some in PBEsol, crystals that were too anharmonic for this method or had imaginary modes came out at 0.3 to 4 times the measured value."}, "notes": ["Te and Se are ordered here on sites with like surroundings, over which a real sample may mix them at random. The conductivity is the ordered model's. Scattering by disorder is left out, so the disordered alloy's may be several times lower, above all where it mixes unlike masses.", "An element's sites are numbered in the order in which the structure lists them.", "Wavevectors q are in the reciprocal axes of the conventional cell.", "The values leave out spin–orbit coupling.", "The remaining notes are on the crystal's structure and ground state.", "The gap in r²SCAN+rVV10 is typically 20 to 30% too narrow, by our tests.", "With spin–orbit coupling a gap in r²SCAN+rVV10 is usually too narrow, so it needn't be nearer the real one than the gap without."], "caution": "Some of these results are doubtful; see the notes after them.", "structure": {"cell": {"a": 4.278, "c": 34.591}, "sites": [["Mg", "1a", 0, 0, 0], ["Mg", "1a", 0, 0, 0.1933], ["Mg", "1a", 0, 0, 0.3869], ["Mg", "1a", 0, 0, 0.5804], ["Mg", "1a", 0, 0, 0.7903], ["Mg", "1b", "1/3", "2/3", 0.0966], ["Mg", "1b", "1/3", "2/3", 0.2901], ["Mg", "1b", "1/3", "2/3", 0.4836], ["Mg", "1b", "1/3", "2/3", 0.6771], ["Mg", "1b", "1/3", "2/3", 0.8869], ["Te", "1a", 0, 0, 0.7096], ["Te", "1a", 0, 0, 0.9193], ["Se", "1a", 0, 0, 0.119], ["Se", "1a", 0, 0, 0.3125], ["Se", "1a", 0, 0, 0.506], ["Se", "1b", "1/3", "2/3", 0.0222], ["Se", "1b", "1/3", "2/3", 0.2157], ["Se", "1b", "1/3", "2/3", 0.4093], ["Se", "1b", "1/3", "2/3", 0.6028], ["Se", "1b", "1/3", "2/3", 0.8125]], "relaxed_in": "r²SCAN+rVV10", "starting_structure": "a calculated one from the Alexandria database"}, "values": {"conductivity_W_per_m_K": null}, "ground_state": {"method": "r²SCAN+rVV10", "program": "dft", "energy_above_hull_meV_per_atom": 31, "magnetic_order": "none"}, "notes_on_the_results": {"notes": ["The conductivity isn't settled, since in displacements as large as thermal motion's at 600 K the cubic forces are 31.1% of the harmonic ones, and we trust force constants of the lattice at rest only up to 30%. Its phonons' widths are on average 2.5% of their frequencies. The fitted force constants give no imaginary phonon.", "The solution itself came to 4.52 W/(m K), as a mean over directions. That and the figures below may be far off, and count as no values. In our tests, crystals that were too anharmonic mostly came out at 0.4 to 0.9 times their measured conductivities, but CuI at 4 times. The force constants were fitted to the forces in 70 randomly displaced supercells, with Born charges found by perturbation theory with r²SCAN.", "By direction, the solution came to 5.45 W/(m K) in the plane of a and b, and 2.65 along c.", "The heat capacity is 1.48 MJ/(m³ K). In displacements as large as classical thermal motion's, the cubic forces are 31% of the harmonic ones. The strongest bonds set that figure, which says little of a loosely held atom. Over all the modes, most of which carry little heat, the phonons' widths are on average 2.5% of their frequencies, and would be 1.1% without four-phonon scattering. Four-phonon collisions make 27% of the scattering of those that carry the heat.", "Half of the heat is carried by phonons below 52 cm⁻¹, and nine tenths below 100, in a spectrum that reaches 336 and whose widest gap runs from 166 to 236. Half is carried by free paths of over 26 nm, in modes that hold 2.9% of the heat capacity. Half is carried by phonons that are faster than 2.0 km/s, and half by those that live longer than 12 ps. These medians follow whichever modes still carry the heat, so more scattering can raise them. Those figures are of the mean over directions. In the worst one, half of the heat is carried by modes that hold 0.24% of the heat capacity, and the carriers' velocities have a median component that way of 2.0 km/s, and their lifetimes a median of 36 ps. In the best, those are 2.2%, 1.6 km/s and 11 ps.", "By frequency, in steps of 20 cm⁻¹ from zero, the shares of the heat are 14, 24, 18, 20, 14, 5 and 3%, with 2% above 140. By branch, counted from the lowest at each wavevector, the first 6 carry 6, 9, 4, 6, 7 and 4%, and the other 54 together 64%.", "These are the 8 modes with the largest shares of the heat on this mesh of 363 wavevectors, each with its number of equivalent wavevectors, its frequency, speed and lifetime, and their joint share: branch 8 at q = (1/11, 0, 0), ×6, 37 cm⁻¹, 4.2 km/s, 35 ps, 4.2%; branch 5 at q = (0, 0, 1/3), ×2, 15 cm⁻¹, 4.7 km/s, 230 ps, 3.3%; branch 8 at q = (1/11, 0, 1/3), ×6, 40 cm⁻¹, 3.6 km/s, 28 ps, 2.1%; branch 1 at q = (1/11, 0, 0), ×6, 17 cm⁻¹, 1.9 km/s, 81 ps, 2.0%; branch 8 at q = (0, 1/11, 1/3), ×6, 39 cm⁻¹, 3.4 km/s, 29 ps, 2.0%; branch 2 at q = (1/11, 0, 0), ×6, 17 cm⁻¹, 2.1 km/s, 66 ps, 2.0%; branch 2 at q = (1/11, 0, 1/3), ×6, 18 cm⁻¹, 1.9 km/s, 67 ps, 1.4%; branch 2 at q = (0, 1/11, 1/3), ×6, 18 cm⁻¹, 1.9 km/s, 65 ps, 1.4%. The modes nearest Γ also stand for the longer waves that the mesh misses, so their shares, and those of the lowest frequencies, depend on the mesh. The four-phonon rates are sampled at random, so the lifetime and share of a mode that is scattered mostly that way can be far off.", "It would be 43% higher without four-phonon scattering, 3% higher with one isotope of each element, and 2% lower by relaxation times, which treat every collision as resisting the flow. Tunnelling between modes gives 5% of it, or 0.22 W/(m K), which is left out of the shares of the heat above. Our own correction for the longest sound waves, which phono3py's mesh samples poorly, gives 6% of the conductivity. In grains of 100 nm, whose walls scatter every phonon, it is 3.20 W/(m K), or 71% as much. That includes 0.22 W/(m K) of tunnelling, which was calculated again with the walls' scattering added to the modes' widths. Of the heat in those grains, tunnelling aside, half is carried below 65 cm⁻¹ and nine tenths below 110, and the lowest three branches carry 14%. With tunnelling, the conductivity within such a grain is 4.00 W/(m K) along a, 4.00 along b and 1.60 along c. Tunnelling isn't calculated again for the mean values without four-phonon scattering and with one isotope of each element, but is held at 0.22 W/(m K).", "By the fitted force constants, the lowest optical mode at Γ is 19 cm⁻¹, moving the atoms mostly perpendicular to c, with 54% of its kinetic energy on Se (13% on Se7 and 13% on Se4), 25% on Te (18% on Te1) and 21% on Mg; and the lowest mode of the waves that double the cell, at A, is 9 cm⁻¹, moving the atoms mostly perpendicular to c, with 68% of its kinetic energy on Se (13% on Se6 and 12% on Se2) and 23% on Mg. Under 40 cm⁻¹ the fit can be off by tens of cm⁻¹, and can hide a weak instability. A mode can be low because its atoms are heavy, so these shares needn't show which atom is held most loosely.", "In its harmonic spectrum, by frozen waves, a mode at Γ or on the zone's boundary is too soft, beside the calculation's noise, to be sure of its frequency or that it's real."]}, "run_times": {"this_property": ["Drawing of randomly displaced supercells: 2 s on 4 vCPUs (Intel Xeon).", "r²SCAN+rVV10 single point, 74 runs: from 20 s (80 atoms, 4 k-points) to 59 s (100 atoms, 12 k-points) on 16 vCPUs (AMD EPYC), summing to 41 min.", "r²SCAN DFPT permittivity and Born charges with their ground state (20 atoms, 49 k-points, further k-points of its own for the field's response): 72 s on 16 vCPUs (AMD EPYC).", "phono3py and FourPhonon, phonon Boltzmann transport with three-phonon scattering and randomly sampled four-phonon processes, after a fit of force constants to given forces (20 atoms, 363 three-phonon q-points): 6.8 min on 16 vCPUs (AMD EPYC).", "Together these used 13 vCPU-hours."]}}